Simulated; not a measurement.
{"formula": "NaInPaCl6", "space_group": "P-31c", "property": "band gap", "method": {"name": "HSE06, without phonons or spin–orbit coupling", "program": "dft", "known_error": "We have no test on such magnets, and in our tests on four magnetic dioxides of actinides HSE06 missed the measured gap by 0.3 eV on average."}, "notes": ["The least direct gap is taken within one spin.", "Spin–orbit coupling, which is left out, splits a partly filled f shell, and may change this gap markedly.", "The remaining notes are on the crystal's structure and ground state.", "Few compounds of Pa have been made, so a missing competing phase is likelier than usual.", "A partly filled 5f shell has several states in r²SCAN, and a calculation can end in one that is up to 0.1 eV per atom above the lowest, with another gap and another ranking of the magnetic orders.", "r²SCAN puts the filled 5f levels of protactinium too high and the empty ones too low, so the real gap may be much wider than r²SCAN's, as it was by 1.5 to 2 eV in our tests of three dioxides.", "r²SCAN+rVV10 can choose the wrong magnetic order, or give one to a crystal that really has none."], "caution": "The crystal's structure or ground state is in some doubt; see the notes after the results.", "values": {"band_gap_eV": 3.37, "gap_type": "indirect", "valence_top_at": "Γ", "conduction_bottom_at": "H", "least_direct_gap_eV": 3.41, "least_direct_gap_at": "M", "band_gap_with_spin_orbit_eV": null}, "structure": {"cell": {"a": 7.095, "c": 12.917}, "sites": [["Na", "2c", "1/3", "2/3", 0.25], ["In", "2b", 0, 0, 0], ["Pa", "2d", "2/3", "1/3", 0.25], ["Cl", "12i", 0.0132, 0.3746, 0.6325]], "relaxed_in": "r²SCAN+rVV10", "starting_structure": "a calculated one from the Alexandria database"}, "ground_state": {"method": "r²SCAN+rVV10", "program": "dft", "energy_above_hull_meV_per_atom": 18, "band_gap_eV": 1.3, "band_gap_with_spin_orbit_eV": 1.02, "magnetic_order": "ferromagnetic", "kind_of_order_is_decided_in_this_method": false}, "notes_on_the_results": {"notes": ["Both edges belong to the majority spin.", "HSE06 with spin–orbit coupling isn't set up here for magnets. The change that the coupling makes in r²SCAN+rVV10 would leave a gap of 3.09 eV, but what it does to this partly filled shell there needn't hold in HSE06.", "The remaining notes are on the crystal's structure and ground state.", "The ground state's moments on protactinium are the spins alone, without the orbital moments that spin–orbit coupling brings. The real moments on protactinium, and their order, may be quite different, or they may vanish.", "The magnetic order is undecided, since the lowest states are too close to rank with confidence. The spins lie 7.1 Å or more apart and hardly couple, so they would be paramagnetic at all but the lowest temperatures."]}, "run_times": {"this_property": ["HSE06 single point with band energies (18 atoms, 18 k-points, bands at 3 k-points, spin-polarised): 2.2 min on 16 vCPUs (AMD EPYC).", "HSE06 single point with band energies (18 atoms, 18 k-points, bands at 3 k-points, spin-polarised): 2.2 min on 32 vCPUs (Intel Xeon).", "PBEsol+U single point, 2 runs (18 atoms, 2×2×2 k-mesh, spin-polarised): 22 to 23 s each on 4 vCPUs (Intel Xeon).", "PBEsol+U search for the lowest filling of the orbitals (18 atoms, 2×2×2 k-mesh, spin-polarised, light settings): 19 s on 4 vCPUs (Intel Xeon).", "Together these used 1.8 vCPU-hours."]}}